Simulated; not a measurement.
{"formula": "TlNdS2", "space_group": "R-3m", "property": "point defect", "of": {"defect": "S vacancy"}, "method": {"name": "DD-RSH-CAM supercell at one k-point, with the atoms held where r²SCAN+rVV10 left them after a search in PBEsol, and corrected for its size", "program": "VASP 6.6.1, with our DFT code for the band gap and the permittivities, and pydefect 0.10.1 for the correction", "known_error": "Seven anion vacancies' levels were 0.2 eV from measured ones on average."}, "notes": ["Charges from +2 to 0 were calculated, in a supercell of 48 atoms whose images lie 11.4 Å apart. There, at one mean-value k-point, away from Γ, VASP relaxed six defect structures with PBEsol, and then, with r²SCAN+rVV10, the best at each charge that the defect held. A relaxation stops, often at its first step in the second functional, once it is predicted to gain under 4 meV more in the first or 8 meV in the second, and that gain is counted. One that runs out of steps may have up to 50 meV left. The size correction (after Kumagai and Oba) uses a static permittivity of 20 to 27 by axis.", "The remaining notes are on the crystal's structure and ground state.", "Nd is calculated as trivalent, with its 4f electrons held in the core, so their moment and levels are left out. Its PAW file is pslibrary's, regenerated with an added f projector that was set by agreement with VASP.", "The gap in r²SCAN+rVV10 is typically 20 to 30% too narrow, by our tests.", "The ground state's values with spin–orbit coupling are our DFT code's without it, plus the changes that VASP finds in r²SCAN, since our DFT code can't add it with our PAW files that hold 4f electrons in the core."], "caution": "Some of these results are doubtful; see the notes after them.", "structure": {"cell": {"a": 4.145, "c": 22.288}, "sites": [["Tl", "3a", 0, 0, 0], ["Nd", "3b", 0, 0, 0.5], ["S", "6c", 0, 0, 0.2358]], "relaxed_in": "r²SCAN+rVV10", "starting_structure": "a calculated one from the Materials Project"}, "values": {"host_band_gap_eV": 2.38, "stable_charges": null, "transition_levels": [{"charges": "+2/+1", "above_valence_band_eV": 1.34, "below_conduction_band_eV": 1.04}, {"charges": "+1/0", "above_valence_band_eV": 1.49, "below_conduction_band_eV": 0.89}]}, "ground_state": {"method": "r²SCAN+rVV10", "program": "our DFT code", "energy_above_hull_meV_per_atom": 0, "magnetic_order_without_4f_moments": "none"}, "notes_on_the_results": {"notes": ["VASP then ran DD-RSH-CAM on three of the defect's structures and on the perfect cell, with the atoms held. Those are the states that were stable in r²SCAN or might become so, and the hybrid hasn't tested any other charge. The valence-band top is the perfect cell's highest level, moved by r²SCAN's step from its k-point to the true top, and the gap of 2.4 eV is DD-RSH-CAM's by our DFT code. These values leave out spin–orbit coupling, which hardly changes the ground state's gap. The 4f electrons of Nd are held in the core, so any band edge, level or trapping that they would bring is left out. DD-RSH-CAM's share of exact exchange falls from 100% at short range to 15% at long range, which is the inverse of the crystal's electronic permittivity, and is half way between at 0.4 Å.", "The study in r²SCAN has these doubts. A separate search, for the crystal's doping limits, found this defect lower, with a formation energy at the valence-band top of 6.64 eV at a charge of −2 and 8.44 eV at −3. So which charges are stable isn't settled, nor is any level or energy that this undercuts. With the Fermi level at the conduction-band bottom, Tl on S's site and a distant vacancy of Tl together cost 1.9 eV less, so there this vacancy may turn into such a pair. The hybrid ran only on its structures, so a level beside a charge of −2 and −3 isn't settled here either.", "As the Fermi level rises through the gap, the defect's charge seems to go from +2 to +1, then 0. (+2/+1) lies 1.34 eV above the valence-band top and 1.04 eV below the conduction-band bottom. (+1/0) lies 1.49 eV above the valence-band top and 0.89 eV below the conduction-band bottom. No negative state was found to be stable in the gap.", "Counting from the valence-band top, the study from r²SCAN+rVV10's energies, in HSE06's gap of 2.2 eV, has (+2/+1) at 0.95 eV; (+1/0) at 1.34 eV. That puts (+2/+1) 1.21 eV and (+1/0) 0.82 eV below HSE06's conduction-band bottom.", "At a charge of +2, its 3 nearest Nd (at first 2.85 Å away) move about 0.25 Å outwards, and its 3 nearest Tl (at first 3.23 Å away) move about 0.15 Å outwards. At a charge of +1, with one unpaired electron and 76% of the atoms' spin on three Nd and three Tl, its 3 nearest Nd (at first 2.85 Å away) move about 0.1 Å outwards, and its 3 nearest Tl (at first 3.23 Å away) move about 0.05 Å inwards. At a charge of 0, its 3 nearest Nd (at first 2.85 Å away) move about 0.1 Å outwards, and its 3 nearest Tl (at first 3.23 Å away) move about 0.3 Å inwards.", "No run was made at a negative charge, since the search stops where PBEsol shows no level of the defect's own for more electrons, so such a state isn't ruled out.", "The charge +1 is stable by only 0.07 eV, which is within this method's error, so it may not be stable at all."]}, "run_times": {"this_property": ["Our DFT code, r²SCAN DFPT permittivity and Born charges with their ground state (4 atoms, 196 k-points, 256-point k-mesh for the field's response in a reduced basis, 1,920-point k-mesh for the sum of the electric susceptibility): 2.4 min on 4 vCPUs (AMD EPYC).", "Our DFT code, RPA@r²SCAN dielectric matrix at one q-point with its ground state (4 atoms, 4 k-points, 992 empty bands, 150 eV screening cutoff): 12 s on 16 vCPUs (Intel Xeon).", "Our DFT code, DD-RSH-CAM single point (4 atoms, 100 k-points): 2.1 min on 16 vCPUs (AMD EPYC).", "Our DFT code, DD-RSH-CAM's screened stand-in single point with band energies, 2 runs (4 atoms, 100 k-points): 3.3 min (bands at 1 k-point) and 3.5 min (bands at 3 k-points) on 16 vCPUs (AMD EPYC).", "Our DFT code, r²SCAN single point, 2 runs (4 atoms): 5 s (100 k-points) and 6 s (392 k-points) on 4 vCPUs (AMD EPYC).", "Our DFT code, r²SCAN single point with band energies, 3 runs (4 atoms): from 6 s (100 k-points, bands at 42 k-points) to 8 s (100 k-points, bands at 68 k-points) on 4 vCPUs (AMD EPYC), summing to 20 s.", "Our DFT code, HSE06 single point with band energies, 2 runs (4 atoms, 100 k-points): 2.1 min (bands at 1 k-point) and 2.5 min (bands at 3 k-points) on 16 vCPUs (AMD EPYC).", "Our DFT code, r²SCAN DFPT Γ-point phonons, permittivity and Born charges with their ground state (4 atoms, 196 k-points, 256-point k-mesh for the field's response in a reduced basis, 1,920-point k-mesh for the sum of the electric susceptibility): 4.1 min on 4 vCPUs (AMD EPYC).", "pydefect, finite-size charge corrections, 8 runs: 2 to 3 s each on 4 vCPUs, summing to 19 s.", "Its runs, timed or not, include those on the perfect crystal, and the semilocal search for the defect's structures."]}}